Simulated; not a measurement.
{"formula": "Co2FeSi", "space_group": "Fm-3m", "property": "relaxed structure and ground state", "method": {"name": "optB88-vdW", "program": "VASP 6.6.1", "in_general": "The crystal is relaxed with density functional theory in VASP, a plane-wave PAW code, using optB88-vdW, a nonlocal van der Waals functional, with spin. DFT starts from a learned potential's guess (PET-MAD or PET-OMat) where that lies near the starting structure, and from the starting structure too where the guess goes far. A few collinear magnetic orders are tried wherever a moment survives, and the relaxation keeps the starting symmetry unless such an order lowers it. All this is at 0 K, for perfectly ordered crystals, without zero-point energy, spin–orbit coupling or a Hubbard U. VASP gives the energies, forces and stresses, and our own optimiser moves the atoms and the cell, with the stress corrected for the finite cutoff.", "caveats": ["This functional's exchange is a GGA's, which makes a magnetic insulator's gap far too narrow, or closes it. In our test rev-vdW-DF2 gave NiCl₂ 1.0 eV, where HSE06 gave 4.2."]}, "notes": ["This functional's exchange is a GGA's, which makes a magnetic insulator's gap far too narrow, or closes it. In our test rev-vdW-DF2 gave NiCl₂ 1.0 eV, where HSE06 gave 4.2."], "values": {"volume_Å3_per_atom": 11.11, "density_g_per_cm3": 7.54, "formation_energy_eV_per_atom": -0.28, "band_gap_eV": 0.0, "magnetic_order": "ferromagnetic", "net_spin_moment_μB_per_formula_unit": 5.42, "largest_atomic_spin_moment_μB": 2.75}, "structure": {"cell": {"a": 5.622}, "sites": [["Co", "8c", 0.25, 0.25, 0.25], ["Fe", "4a", 0, 0, 0], ["Si", "4b", 0.5, 0.5, 0.5]], "relaxed_in": "optB88-vdW", "starting_structure": "a calculated one from the Materials Project", "before_relaxation": {"space_group": "Fm-3m", "cell": {"a": 5.599}, "sites": [["Co", "8c", 0.25, 0.25, 0.25], ["Fe", "4a", 0, 0, 0], ["Si", "4b", 0.5, 0.5, 0.5]]}}, "notes_on_the_results": {"notes": ["Relaxed Co₂FeSi: space group Fm-3m, 4 atoms in the primitive cell, 11.11 Å³ per atom, 7.54 g/cm³", "Neighbours: Co has 4 Si at 2.43 Å, 4 Fe at 2.43 Å and 6 Co at 2.81 Å. Fe has 8 Co at 2.43 Å and 6 Si at 2.81 Å. Si has 8 Co at 2.43 Å and 6 Fe at 2.81 Å. The shortest Fe–Fe distance is 3.98 Å and Si–Si 3.98 Å.", "Formation energy: −0.280 eV per atom, from ferromagnetic hcp Co (space group P6_3/mmc), ferromagnetic bcc Fe (space group Im-3m) and Si (space group Fd-3m).", "Magnetism: ferromagnetic, with a net moment of 5.42 μB per formula unit (μ₀M = 1.421 T). The moments within atomic spheres, whose radii are about 0.4 of each atom's shortest bond and so grow with it, are Co 1.34, Fe 2.75 μB.", "This is the lowest state found from nine collinear starts. On the structure relaxed from parallel spins, rougher runs with fewer k-points give the states these energies in meV per Co or Fe atom, by the share of pairs that are opposed: parallel, 0; 1/4 of Co–Fe at 2.44 Å and 1/3 of Co–Co at 2.81 Å (1.0 μB on Co), +74; 1/4 of Co–Fe at 2.44 Å and half of Co–Co at 2.81 Å (0.9 μB on Co), +84. With each relaxed and with the full k-points, the best other state of short period lies 77 meV per Co or Fe atom higher. An order that turns over less often, as with two layers up and two down, or unevenly, as with one spin in four, lies closer to parallel spins, at +64 meV per Co or Fe atom with the full k-points, but isn't counted as the best other state. The list leaves out further states, from +123 up.", "Band gap (optB88-vdW): none, so it is a metal. The density of states at the Fermi level, averaged over about 0.1 eV, is 0.88 per eV per atom. Its spin polarisation is 58%, in favour of the minority spin."]}, "run_times": {"this_calculation": ["VASP, optB88-vdW single point, 10 runs: from 27 s (4 atoms, 5×5×5 k-mesh, spin-polarised, light settings) to 2.9 min (8 atoms, 256 k-points, spin-polarised, light settings) on 16 vCPUs, summing to 15 min.", "VASP, optB88-vdW single point, 2 runs (16 atoms, spin-polarised): 3.6 min (128 k-points, light settings) and 9.6 min (280 k-points) on 32 vCPUs (AMD EPYC).", "The learned potential PET-OMat, finite-difference Hessian to precondition DFT's relaxation, 6 runs: from 6 s (4 atoms) to 11 s (8 atoms) on 4 vCPUs, summing to 46 s.", "VASP, optB88-vdW relaxation, 5 runs (spin-polarised): from 1.7 min (4 atoms, 432 k-points, 3 steps) to 52 min (8 atoms, 216 k-points, 6 steps) on 16 vCPUs, summing to 70 min.", "VASP, optB88-vdW relaxation (16 atoms, 108 k-points, spin-polarised, 6 steps): 27 min on 32 vCPUs (AMD EPYC).", "VASP, optB88-vdW single point with band energies (4 atoms, 14×14×14 k-mesh, bands at 96 k-points, spin-polarised): 1.7 min on 16 vCPUs (AMD EPYC).", "Together these used 45 vCPU-hours."]}}